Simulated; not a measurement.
{"material": "amorphous SiO₂/largely crystalline HfO₂ with an oxide layer of 75% Sm and 25% Rb", "family": "dipole layers between amorphous silica and largely crystalline hafnia", "design": {"dopant": "Rb", "codopant": "Sm", "share": 75}, "added_cations_1e14_per_cm2": {"Rb": 1.81, "Sm": 5.44}, "method": "Learned potentials made this structure. NEP89 quenched the two films, and PET-MAD relaxed them, and then, with every mass set to 25 u, melted the middle of the stack at 5000 K, held it at 3200 K for 4.5 ps, cooled it to 1400 K in 9 ps and then to 100 K, and relaxed it. r²SCAN in our DFT code at 500 eV (PAW, Γ point, dipole correction) then relaxed it for up to 12 steps, towards 0.12 eV/Å. Atoms tagged 0 stayed where the potentials put them, and those tagged 2 moved as one body. The undoped stacks' and crystalline oxides' values were calculated beforehand in our DFT code, with the same PAW files. A threshold shift is the vacuum step of a blank, which is the same stack with a layer of HfO₂, less this stack's. The learned potential is poor for open 4f shells, so it melted Y in place of Sm, and only the DFT relaxation tells the two apart. There Sm is trivalent, with its 4f electrons held in the core, so their levels are left out of the gap.", "check_against_measurements": "This method missed its check: for six elements, differences between mean shifts were 0.32 V off, where 0.25 was allowed and predicting no change gives 0.44. That supports a large change's direction, and not its size. The other quantities are unchecked. No measured shift was compared for Rb. No measured shift was compared for Sm.", "limits": "There is no silicon channel, gate metal or fixed charge, and the layer was put at the interface by hand. The potentials have no explicit long-range electrostatics. PET-MAD's energies favour large dipoles more than r²SCAN's do, so it probably exaggerates differences between layers. The slab's free faces can set its gap. The melt's height is fixed by an assumed volume for each oxide, which the added thickness mostly repeats.", "note": "This is one small glass. Its step scatters from glass to glass by 0.6 to 1.2 V, depending on the layer, so only the mean of many is a prediction. A state's shares are as our DFT code divides it among the atoms, and another division would give other shares.", "caution": "Some of these results are doubtful; see the notes after them.", "zero_of_the_shifts": "The blank only adds HfO₂ to HfO₂, which should shift nothing, yet its vacuum step lies 0.26 ± 0.05 V from that of the stack with no layer, for an unknown cause. So the zero of these shifts is unsure by about that much, and those from the blank were mostly more negative than the measured ones.", "threshold_shift_of_all_cells_V": {"mean": -0.799, "standard_error": 0.088, "cells": 126, "mean_from_the_stack_with_no_layer": -0.53}, "r2SCAN": {"vacuum_step_hafnia_less_silica_eV": -1.232, "slab_gap_eV": 4.029, "highest_filled_state_shares": {"Si": 0.0, "O": 0.95, "Hf": 0.04, "Sm": 0.01, "Rb": 0.0}, "lowest_empty_state_shares": {"Si": 0.0, "O": 0.42, "Hf": 0.58, "Sm": 0.01, "Rb": 0.0}, "threshold_shift_V": -0.7, "largest_force_left_eV_per_angstrom": 0.087, "dopants": {"Rb": {"effective_coordination_number": 5.6, "oxygen_bond_angstrom": 2.994, "share_of_its_oxygens_on_Si": 1.0, "share_of_its_oxygens_on_Hf": 0.07}, "Sm": {"effective_coordination_number": 5.65, "oxygen_bond_angstrom": 2.317, "share_of_its_oxygens_on_Si": 0.47, "share_of_its_oxygens_on_Hf": 0.67}}, "Si_O_Si_bridges": 39, "oxygens_on_one_Si": 18, "O_O_bonds": 0}, "structure_from_the_learned_potentials": {"cell_angstrom": [10.5, 10.5, 29.0], "elements": "Si O O O O Si Si O O O Si O Si O O Si Si O Si Si O O O O O O O Si O O Si O O O O O O O Si O Si Si O O Si O Si O O O O Si O O O O Si O O O Si O O Si O O Si O O Si Si Si O Hf Hf O O O O O O O O Hf O Hf O O O O O Hf O Hf O Hf O O O O O Hf Hf O O Hf Hf O O O O O Hf Hf O O O O Hf Hf O O O O Hf Hf O O O O Hf Hf O O Hf Hf O Hf Hf O O O Hf O O Sm O Rb O Sm Sm O O O Sm Sm Sm O O Rb O O", "tags": "000001011011011100101010101100101100001101100101011011011110000110100100221222121111112221212121122121112212111222111122122112111222222112212211111111111111111111", "positions_angstrom": [[2.89, 8.423, 5.686], [7.888, 6.806, 6.034], [8.286, 2.009, 7.013], [9.665, 8.575, 5.538], [4.387, 8.602, 5.111], [7.713, 1.956, 11.755], [6.776, 9.222, 8.568], [3.68, 2.485, 10.344], [5.478, 1.281, 13.704], [8.072, 8.752, 7.704], [6.375, 10.48, 13.364], [10.426, 5.858, 10.572], [1.938, 3.24, 6.753], [7.003, 0.356, 9.008], [7.662, 0.501, 12.495], [9.192, 5.126, 9.749], [1.843, 8.073, 8.227], [3.144, 2.26, 6.274], [1.241, 5.558, 11.499], [1.388, 6.0, 6.228], [6.46, 2.186, 10.629], [4.971, 0.527, 5.521], [5.491, 9.726, 12.14], [1.742, 9.541, 5.329], [7.91, 5.179, 10.668], [8.966, 5.626, 8.223], [1.03, 6.303, 15.922], [5.042, 5.248, 15.697], [0.643, 9.047, 7.686], [0.4, 2.81, 6.449], [10.173, 2.209, 9.861], [2.182, 4.626, 5.99], [2.611, 9.672, 11.91], [7.613, 3.114, 12.86], [7.006, 9.18, 5.276], [5.868, 2.868, 5.965], [1.496, 6.551, 7.76], [10.315, 5.756, 5.931], [2.7, 8.219, 11.271], [6.39, 8.405, 9.879], [8.16, 8.385, 6.11], [10.336, 0.776, 15.368], [1.205, 1.089, 16.167], [10.125, 0.452, 6.058], [8.85, 5.644, 6.599], [1.126, 2.33, 10.562], [0.329, 9.528, 6.148], [4.236, 7.687, 11.12], [4.987, 1.571, 8.025], [9.684, 3.627, 9.362], [2.065, 8.278, 9.768], [9.874, 1.693, 7.03], [9.11, 1.691, 10.942], [10.05, 9.769, 14.918], [2.157, 7.042, 5.251], [6.611, 7.293, 12.258], [5.736, 8.262, 11.409], [2.34, 4.762, 10.564], [0.961, 4.613, 12.77], [5.635, 9.435, 7.441], [4.702, 1.822, 6.432], [6.578, 3.609, 8.327], [3.113, 8.473, 7.303], [2.267, 5.293, 16.209], [6.815, 9.603, 14.596], [1.97, 3.516, 8.338], [2.346, 3.245, 9.925], [10.328, 1.296, 8.515], [8.047, 4.34, 6.135], [6.268, 1.858, 9.027], [7.188, 3.207, 6.857], [5.518, 9.542, 5.828], [3.359, 2.122, 22.061], [10.358, 0.652, 23.454], [1.282, 3.16, 14.068], [6.854, 2.122, 22.066], [5.103, 4.609, 23.831], [5.109, 7.05, 23.882], [5.294, 8.73, 20.162], [5.11, 9.859, 23.828], [10.287, 1.876, 14.149], [10.5, 3.162, 18.276], [2.803, 5.741, 17.674], [5.237, 7.483, 18.263], [5.264, 3.524, 20.04], [1.758, 2.114, 17.779], [10.355, 4.65, 21.874], [10.353, 7.373, 22.069], [10.364, 9.901, 21.87], [6.959, 8.857, 18.091], [1.611, 9.856, 23.825], [10.392, 4.711, 19.742], [3.356, 4.65, 21.876], [3.145, 4.868, 19.708], [10.356, 2.124, 22.068], [6.817, 4.971, 19.869], [1.836, 7.012, 11.964], [3.357, 7.371, 22.072], [8.604, 4.609, 23.83], [8.473, 3.88, 16.442], [6.861, 7.369, 22.063], [9.537, 5.619, 16.003], [8.627, 7.322, 18.676], [3.217, 3.414, 18.35], [1.611, 1.798, 23.878], [3.359, 0.652, 23.453], [4.983, 2.36, 18.272], [8.602, 7.054, 23.889], [10.102, 5.97, 18.138], [5.412, 0.858, 19.612], [8.581, 8.74, 20.264], [3.363, 9.896, 21.871], [6.857, 5.903, 23.458], [8.605, 3.239, 22.356], [6.725, 1.918, 17.327], [3.483, 8.458, 18.122], [5.25, 6.653, 16.445], [8.635, 0.7, 19.262], [6.856, 0.654, 23.457], [8.606, 8.489, 22.354], [3.563, 1.042, 17.793], [1.604, 4.606, 23.83], [8.61, 9.862, 23.822], [6.979, 6.216, 18.36], [8.625, 2.384, 17.951], [1.606, 8.487, 22.354], [1.601, 3.78, 16.027], [8.672, 5.971, 20.234], [1.571, 3.53, 20.322], [5.104, 1.802, 23.884], [5.106, 3.242, 22.356], [5.11, 8.487, 22.355], [1.6, 7.048, 23.884], [6.857, 9.899, 21.873], [10.352, 5.902, 23.46], [6.883, 10.063, 19.764], [8.284, 3.499, 19.737], [1.607, 3.24, 22.354], [3.354, 5.901, 23.461], [1.286, 0.773, 19.198], [8.604, 1.802, 23.883], [6.858, 4.647, 21.875], [10.346, 10.012, 19.74], [1.501, 6.02, 19.888], [4.849, 6.045, 19.654], [3.396, 10.106, 19.549], [10.103, 8.805, 18.147], [5.157, 5.304, 9.844], [2.717, 2.191, 13.388], [6.782, 2.898, 15.181], [7.558, 5.422, 12.823], [3.486, 5.272, 15.131], [9.167, 5.661, 14.129], [6.073, 4.9, 14.47], [8.263, 9.333, 16.107], [3.806, 1.054, 12.063], [1.488, 7.489, 18.207], [9.062, 1.049, 16.404], [1.496, 8.798, 20.168], [10.132, 9.454, 12.211], [5.266, 3.87, 16.601], [8.568, 7.238, 16.5]]}, "structure_after_r2SCAN": {"cell_angstrom": [10.5, 10.5, 29.0], "elements": "Si O O O O Si Si O O O Si O Si O O Si Si O Si Si O O O O O O O Si O O Si O O O O O O O Si O Si Si O O Si O Si O O O O Si O O O O Si O O O Si O O Si O O Si O O Si Si Si O Hf Hf O O O O O O O O Hf O Hf O O O O O Hf O Hf O Hf O O O O O Hf Hf O O Hf Hf O O O O O Hf Hf O O O O Hf Hf O O O O Hf Hf O O O O Hf Hf O O Hf Hf O Hf Hf O O O Hf O O Sm O Rb O Sm Sm O O O Sm Sm Sm O O Rb O O", "tags": "000001011011011100101010101100101100001101100101011011011110000110100100221222121111112221212121122121112212111222111122122112111222222112212211111111111111111111", "positions_angstrom": [[2.89, 8.423, 5.686], [7.888, 6.806, 6.034], [8.286, 2.009, 7.013], [9.665, 8.575, 5.538], [4.387, 8.602, 5.111], [7.659, 1.932, 11.723], [6.776, 9.222, 8.568], [3.664, 2.599, 10.32], [5.272, 1.305, 13.562], [8.072, 8.752, 7.704], [6.16, 10.498, 13.223], [10.283, 5.924, 10.591], [1.938, 3.24, 6.753], [7.005, 0.343, 9.009], [7.521, 0.482, 12.459], [9.112, 5.126, 9.749], [1.843, 8.073, 8.227], [3.144, 2.26, 6.274], [1.098, 5.545, 11.491], [1.388, 6.0, 6.228], [6.449, 2.194, 10.59], [4.971, 0.527, 5.521], [5.319, 9.8, 11.957], [1.742, 9.541, 5.329], [7.762, 5.182, 10.565], [8.966, 5.626, 8.223], [0.726, 6.503, 15.846], [4.653, 5.226, 15.526], [0.643, 9.047, 7.686], [0.4, 2.81, 6.449], [10.151, 2.184, 9.88], [2.182, 4.626, 5.99], [2.415, 9.59, 11.946], [7.49, 3.1, 12.799], [7.006, 9.18, 5.276], [5.868, 2.868, 5.965], [1.496, 6.551, 7.76], [10.315, 5.756, 5.931], [2.606, 8.157, 11.305], [6.286, 8.375, 9.822], [8.16, 8.385, 6.11], [9.937, 0.848, 15.123], [0.821, 1.379, 15.81], [10.125, 0.452, 6.058], [8.85, 5.644, 6.599], [1.128, 2.285, 10.555], [0.329, 9.528, 6.148], [4.157, 7.634, 11.166], [4.987, 1.571, 8.025], [9.684, 3.637, 9.439], [2.051, 8.223, 9.77], [9.874, 1.693, 7.03], [9.07, 1.64, 10.931], [9.773, 9.801, 14.782], [2.157, 7.042, 5.251], [6.63, 7.495, 12.246], [5.634, 8.304, 11.35], [2.196, 4.796, 10.533], [0.763, 4.552, 12.696], [5.635, 9.435, 7.441], [4.702, 1.822, 6.432], [6.578, 3.609, 8.327], [3.113, 8.473, 7.303], [1.895, 5.401, 16.071], [6.465, 9.595, 14.47], [1.97, 3.516, 8.338], [2.294, 3.284, 9.922], [10.328, 1.296, 8.515], [8.047, 4.34, 6.135], [6.269, 1.853, 9.015], [7.188, 3.207, 6.857], [5.518, 9.542, 5.828], [2.877, 2.068, 21.912], [9.876, 0.598, 23.305], [0.91, 3.115, 14.044], [6.372, 2.067, 21.916], [4.622, 4.555, 23.682], [4.628, 6.996, 23.732], [4.829, 8.68, 20.018], [4.628, 9.804, 23.678], [9.866, 1.875, 13.854], [10.057, 3.137, 18.159], [2.508, 5.762, 17.536], [4.778, 7.405, 18.089], [4.777, 3.474, 19.869], [1.3, 2.142, 17.6], [9.874, 4.595, 21.724], [9.871, 7.319, 21.919], [9.882, 9.846, 21.72], [6.492, 8.752, 17.956], [1.129, 9.802, 23.676], [9.962, 4.658, 19.615], [2.874, 4.596, 21.726], [2.725, 4.823, 19.57], [9.875, 2.07, 21.918], [6.348, 4.917, 19.725], [1.729, 6.965, 11.993], [2.875, 7.316, 21.922], [8.123, 4.555, 23.68], [8.121, 3.866, 16.36], [6.379, 7.315, 21.913], [9.288, 5.521, 15.933], [8.154, 7.233, 18.518], [2.75, 3.407, 18.169], [1.129, 1.743, 23.728], [2.878, 0.597, 23.303], [4.539, 2.348, 18.06], [8.121, 6.999, 23.739], [9.692, 5.922, 18.035], [4.996, 0.827, 19.378], [8.111, 8.675, 20.113], [2.881, 9.841, 21.721], [6.375, 5.849, 23.309], [8.123, 3.185, 22.207], [6.32, 1.896, 17.177], [3.101, 8.48, 17.92], [4.857, 6.649, 16.238], [8.156, 0.629, 19.084], [6.374, 0.6, 23.307], [8.124, 8.435, 22.204], [3.104, 1.073, 17.551], [1.122, 4.551, 23.68], [8.129, 9.808, 23.672], [6.518, 6.123, 18.187], [8.19, 2.349, 17.839], [1.124, 8.432, 22.204], [1.008, 4.0, 15.942], [8.193, 5.917, 20.084], [1.127, 3.455, 20.169], [4.623, 1.748, 23.734], [4.624, 3.187, 22.207], [4.628, 8.433, 22.205], [1.119, 6.994, 23.734], [6.375, 9.845, 21.724], [9.87, 5.847, 23.31], [6.405, 9.978, 19.616], [7.831, 3.434, 19.623], [1.126, 3.185, 22.204], [2.872, 5.847, 23.312], [0.754, 0.696, 18.874], [8.123, 1.748, 23.734], [6.376, 4.593, 21.725], [9.848, 9.968, 19.587], [1.08, 5.954, 19.753], [4.419, 6.006, 19.547], [2.939, 10.126, 19.385], [9.578, 8.785, 17.986], [5.018, 5.346, 9.644], [2.442, 2.225, 13.473], [6.467, 2.843, 15.018], [7.354, 5.445, 12.759], [3.084, 5.229, 14.981], [9.05, 5.54, 14.045], [5.679, 4.883, 14.298], [7.942, 9.292, 16.022], [3.502, 1.084, 12.03], [1.06, 7.502, 18.041], [8.715, 1.114, 16.213], [1.005, 8.785, 20.033], [9.857, 9.137, 12.15], [4.861, 3.878, 16.467], [8.203, 7.103, 16.339]]}, "notes_on_the_results": {"known_limit": "Where our DFT code holds a lanthanide's 4f shell in the core, it uses pslibrary's PAW files with an added f projector. That projector was set by agreement with VASP, so a repeat in VASP isn't wholly independent. "}, "run_times": ["melt and quench of 2 cells with the learned potential PET-MAD, 64 runs (162 atoms): 2,104 to 6,999 s each on 4 vCPUs (AMD EPYC, Intel Xeon).", "r²SCAN relaxation in our DFT code, 127 runs (162 atoms): 196 to 1,359 s each on 16 vCPUs (AMD EPYC, Intel Xeon).", "HSE06 single point in our DFT code, 4 runs (162 atoms): 490 to 1,117 s each on 16 vCPUs (AMD EPYC, Intel Xeon)."]}